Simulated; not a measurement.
{"formula": "Ru2Zn6Ga", "space_group": "C2/m", "property": "magnetic moments under pressure", "method": {"name": "r²SCAN, from cells of slightly less and more volume with the shape and atoms relaxed, at 0 K", "program": "dft", "known_error": "In our tests of r²SCAN on three strongly magnetic metals, the net moment's fall with pressure was within 12% of the measured one in two of them, but three times too small in YFe₂, and in 29 crystals whose d ln m/d ln V was 1 or more, another meta-GGA found no magnetic order in half, and typically differed by a factor of two in the rest."}, "caution": "The crystal's structure or ground state is in some doubt; see the notes after the results.", "structure": {"cell": {"a": 12.118, "b": 3.565, "c": 6.089, "beta": 109.82}, "sites": [["Ru", "4i", 0.4477, 0, 0.6988], ["Zn", "4i", 0.1054, 0, 0.6499], ["Zn", "4i", 0.2266, 0, 0.3417], ["Zn", "4i", 0.3286, 0, 0.0016], ["Ga", "2a", 0, 0, 0]], "relaxed_in": "r²SCAN", "starting_structure": "a calculated one from the Alexandria database"}, "values": {"log_moment_slope_with_log_volume": 3.37, "hydrostatic_bulk_modulus_GPa": 136}, "ground_state": {"method": "r²SCAN", "program": "dft", "energy_above_hull_meV_per_atom": 83, "magnetic_order": "antiferromagnetic", "kind_of_order_is_decided_in_this_method": false}, "notes_on_the_results": {"notes": ["With 2% less and more volume (steps of 0.02 in ln V), and the shape and atoms relaxed, in the same magnetic order, the pressure changes by +2.87 and −2.58 GPa, which is a bulk modulus of 136 GPa. Each 1% of volume changes a by 0.40%, b by 0.27% and c by 0.33%, and the angles too.", "The integral of the spin density's size, which is 0.10 μB per atom, changes by −6.63% when squeezed and by +6.85% when stretched, so d ln m/d ln V is 3.37.", "The remaining notes are on the crystal's structure and ground state.", "The magnetic order is undecided, since the lowest states are too close to rank with confidence. DFT often gives a metal weak moments that the real one lacks, so this one's may not be real.", "The ground state leaves out spin–orbit coupling, which is strong on Ru, and can change or remove the moments, and with them the order and any gap."]}, "run_times": {"this_property": ["r²SCAN relaxation in a fixed cell, 9 runs (18 atoms, 384 k-points, spin-polarised): from 42 s (1 step) to 2.0 min (3 steps) on 16 vCPUs (Intel Xeon), summing to 14 min."]}}